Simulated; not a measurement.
{"material": "ZrO2 with Ba on 6.25% of the cation sites and compensating vacancies on 3.12% of the O sites, as a (001) film at +2% biaxial strain", "series": ["ZrO2 with n Ba on cation sites and n anion vacancies, in a cell of 32 formula units, as a (001) film at +2% strain: the number n changes", "Fluorite oxides with 2 Ba on cation sites and 2 anion vacancies, in a cell of 32 formula units, as a (001) film at +2% strain: the host changes", "ZrO2 with 2 X on cation sites and 2 anion vacancies, in a cell of 32 formula units, as a (001) film at +2% strain: the element X changes", "ZrO2 with 2 Ba on cation sites and 2 anion vacancies, in a cell of 32 formula units, as a (001) film: the strain changes"], "method": "Plane-wave PAW DFT in our DFT code, with static nuclei, in a neutral periodic cell of 32 formula units, Zr30Ba2O62. Structures were searched with the learned potential PET-MAD, which also proposed the steps, and relaxed on r²SCAN+rVV10's forces at the k-point (¼, ¼, ¼). Values in r²SCAN, PBEsol and LDA are each relaxed again in that functional, on its own lattice, and HSE06's are single points on the r²SCAN+rVV10 structures. Energies, gaps and charges are taken on four k-points that include Γ, after a search for lower electronic states, which also tries spin in the main method, and in the others if the gap is narrow. A gap is between the last filled and the first empty level there, a defect's included. The smooth cutoff is centred at 570 eV, or 510 eV in HSE06. The film is a bulk cell with no surfaces, whose plane is held at this strain from the same composition's stress-free polar phase (positive is tensile). It can stretch and shear out of that plane. The polar phase's long axis is a, its polar and spacer layers alternate along b, and its polar axis is c. Space groups are those of the pure oxides. The starting state was tested for a plateau by relaxing its atoms further, towards 0.001 eV/Å, and then its cell if they moved, and any fall of over 0.5 meV per formula unit was kept. The reversed states and any minimum on a route weren't tested so. The cations are in one fixed quasi-random arrangement. Coordinations are Hoppe's effective ones, with their weighted bond lengths. The dopants' and vacancies' sites aren't searched again in the reversed state, so it can differ in energy. Uniform reversal is a climbing elastic band on which the rows of anions along c are held in step, as is the ions' net shift along a and b. The atoms are otherwise free. A barrier is its top over the starting state. That top wasn't tested for a second unstable direction, so a lower way may lie beside it. The polarisation is half the charge that a reversal moves along c, by Berry phases. Those phases, and the images' and the reversed state's energies, are at (¼, ¼, ¼). The steepest slope is the field along c at which the band's own path would run downhill throughout. Nothing is relaxed in a field, so it only estimates the intrinsic coercive field. Real films switch by nuclei and moving walls, at lower fields. The free path holds no atoms, and its barrier depends on the cell's size. It was searched with PET-MAD, on which its way between the saddles rests. The other methods have only the saddle that is highest in the main one.", "known_errors": ["The checks against measurements give mean differences, for r²SCAN+rVV10 unless another method is named. Our marks were set beforehand. A value's is in brackets, and changes between compositions or stresses have to be within 50% of their size, with 80% going the right way.", "The polarisation by the tetragonal route, against spontaneous ones inferred from Y-doped HfO2 films: 12% off on 3 values (mark 20%). This met our marks.", "That polarisation, against √3 times the remanent one of (111) HfO2 films with Ce, Y or Zr: 2.1 times as large on 5 values (mark 20%); the changes are 46% off; 2 of 2 go the right way. This missed our marks. A remanent value counts only the part of a film that is polar and switches.", "The steepest slope of a uniform reversal's energy against its polarisation, on the route where it's least, against the coercive fields along c of (111) HfO2 films with Ce, Y or Zr: 7.7 times as large on 5 values (mark 50%). This missed our marks. Films switch by nuclei and moving walls.", "Barriers have no measured values. Other dopants weren't checked, nor the effects of vacancies or strain.", "VASP's r²SCAN+rVV10 differs by 4% on 22 barriers (of 74 meV per formula unit on average).", "In undoped crystals, on 24 barriers (of 106 meV per formula unit on average), the differences from the RPA are 5% for r²SCAN+rVV10, 7% for r²SCAN, 5% for PBEsol, 9% for LDA and 12% for HSE06.", "The free path is searched twice, the second time harder, and the lower sound one is kept. ", "Our DFT code warns that the Berry phases' mesh is coarse, but 2×2×4 k-points changed 15 polarisations by 0.3% at most.", "Another quasi-random arrangement of the dopants changed 48 uniform barriers by 11% on average, and 37 meV per formula unit at most."], "starting_state": {"r²SCAN+rVV10": {"a_b_c_A": [5.422, 5.157, 5.088], "volume_per_cation_site_A3": 35.56, "by_element": {"Ba": {"coordination": 6.9, "bond_A": 2.633, "bader_charge_e": 1.55}, "Zr": {"coordination": 6.3, "bond_A": 2.146, "bader_charge_e": 2.68}, "O": {"coordination": 3.1, "bond_A": 2.148, "bader_charge_e": -1.35}}, "mean_anion_shifts_from_fluorite_A": {"tetragonal_along_a": 0.382, "polar_along_c": 0.26, "antipolar_along_c": 0.264}, "mean_stress_in_the_plane_GPa": 6.7}, "gap_eV": {"r²SCAN+rVV10": 4.05, "HSE06": 5.11}}, "uniform_reversal": {"by the tetragonal structure": {"motion": "The threefold oxygens go back through their fluorite sites, and the same layers end polar.", "no_band_to_a_reversed_state": "In r²SCAN+rVV10 the reversed state relaxed to a structure nearer to the tetragonal phase. It ended 0.39 Å rms from the pure tetragonal phase, with 5 atoms over 0.7 Å from its sites, and 38% of the way to the polar phase."}, "with the layers changing roles": {"motion": "The spacer layers turn polar as the polar ones turn into spacers. Halfway is the Pbcn structure, or the tetragonal one where the antipolar shift vanishes.", "no_band_to_a_reversed_state": "In r²SCAN+rVV10 the reversed state relaxed to a structure nearer to the monoclinic phase. It ended 0.27 Å rms from the pure monoclinic phase, with 1 atom over 0.7 Å from its sites, and 34% of the way to the Pbcn phase."}, "across the cation planes": {"motion": "The threefold oxygens go on through a plane of cations, by the Pbcm structure. That moves charge the opposite way to the other two routes.", "barrier_meV_per_formula_unit": {"r²SCAN+rVV10": 122.0, "r²SCAN": 137.4, "PBEsol": 122.5, "LDA": 113.6, "HSE06": 153.8}, "polarisation_uC_per_cm2": {"r²SCAN+rVV10": 64.6, "r²SCAN": 68.1, "PBEsol": 64.9, "LDA": 62.2}, "steepest_slope_as_a_field_there_and_back_MV_per_cm": {"r²SCAN+rVV10": [14.4, 14.4], "r²SCAN": [15.3, 15.2], "PBEsol": [14.8, 14.7], "LDA": [14.6, 14.7]}, "reversed_state's_energy_meV_per_formula_unit": {"r²SCAN+rVV10": 0.1, "r²SCAN": 0.1, "PBEsol": 0.1, "LDA": 0.1}, "r²SCAN+rVV10": {"anions'_mean_travel_against_the_cations_A": 0.71, "effective_charge_of_an_anion_over_that_travel_e": -2.08, "images": {"charge_switched_uC_per_cm2": [0.0, 7.8, 18.4, 31.8, 47.5, 64.6, 82.4, 97.8, 110.9, 121.5, 129.2], "energy_meV_per_formula_unit": [0.0, 5.7, 30.5, 72.8, 109.4, 122.0, 108.3, 71.8, 30.4, 5.9, 0.1], "largest_force_left_eV_per_A": 0.03}}, "top": {"r²SCAN+rVV10": {"a_b_c_A": [5.422, 5.157, 4.964], "volume_per_cation_site_A3": 34.7, "by_element": {"Ba": {"coordination": 7.4, "bond_A": 2.655, "bader_charge_e": 1.54}, "Zr": {"coordination": 6.2, "bond_A": 2.151, "bader_charge_e": 2.67}, "O": {"coordination": 3.0, "bond_A": 2.146, "bader_charge_e": -1.34}}, "mean_anion_shifts_from_fluorite_A": {"tetragonal_along_a": 0.344, "polar_along_c": 0.6, "antipolar_along_c": 0.6}, "mean_stress_in_the_plane_GPa": 7.9}, "gap_eV": {"r²SCAN+rVV10": 3.67, "HSE06": 4.77}}}}, "lowest_free_path_found": {"search": "PET-MAD relaxed 2 paths, towards 1 reversed state. The one that was kept, by its r²SCAN+rVV10 top, began as the route across the cation planes, taken by single rows of oxygen. It has 7 high summits in PET-MAD, of which r²SCAN+rVV10 refined 1.", "barrier_meV_per_formula_unit": {"r²SCAN+rVV10": 39.4, "r²SCAN": 45.7, "PBEsol": 37.9, "LDA": 35.7, "HSE06": 50.8}, "PET-MAD": {"deepest_well_on_the_way_under_both_polar_states_meV_per_formula_unit": 6}, "r²SCAN+rVV10": {"barrier_eV_per_cell": 1.26, "barrier_over_the_lowest_uniform_one": 0.32, "rows_of_oxygen_at_the_top": {"under a fifth of the way": 4, "on their way": 3, "over four fifths of the way": 1}}, "top": {"r²SCAN+rVV10": {"a_b_c_A": [5.422, 5.157, 5.066], "angles_deg": [91.4, 90.1, 90.0], "volume_per_cation_site_A3": 35.4, "by_element": {"Ba": {"coordination": 7.4, "bond_A": 2.672, "bader_charge_e": 1.55}, "Zr": {"coordination": 6.4, "bond_A": 2.155, "bader_charge_e": 2.67}, "O": {"coordination": 3.2, "bond_A": 2.155, "bader_charge_e": -1.34}}, "mean_anion_shifts_from_fluorite_A": {"tetragonal_along_a": 0.332, "polar_along_c": 0.49, "antipolar_along_c": 0.482}, "mean_stress_in_the_plane_GPa": 8.7}, "gap_eV": {"r²SCAN+rVV10": 4.09, "HSE06": 5.18}}}, "changes": {"from": "ZrO2 with Ba on 6.25% of the cation sites and compensating vacancies on 3.12% of the O sites, as a (001) film at 0% biaxial strain", "the barrier to uniform reversal across the cation planes, in meV per formula unit": {"r²SCAN+rVV10": 6.5, "r²SCAN": 12.9, "PBEsol": 5.1, "LDA": -3.1, "HSE06": 14.9, "methods_agree_on_the_sign": "no"}, "the barrier on the lowest free path found, in meV per formula unit": {"r²SCAN+rVV10": 16.4, "r²SCAN": 17.2, "PBEsol": 13.1, "LDA": 12.8, "HSE06": 17.3, "methods_agree_on_the_sign": "yes"}, "the polarisation that reverses across the cation planes, in μC/cm²": {"r²SCAN+rVV10": 4.9, "r²SCAN": 6.6, "PBEsol": 4.6, "LDA": 2.4, "methods_agree_on_the_sign": "yes"}}, "r²SCAN+rVV10_structure_at_the_top_across_the_cation_planes": {"cell_A": [[10.844, 0.0, 0.0], [0.0, 10.314, 0.0], [0.0, -0.005, 9.927]], "fractional_positions": {"Ba": "0.9951 0.9772 0.9811; 0.2547 0.4772 0.2227", "Zr": "0.0185 0.0044 0.4779; 0.9807 0.2456 0.2408; 0.9815 0.2420 0.7224; 0.0112 0.5242 0.9711; 0.0213 0.5023 0.4733; 0.9944 0.7377 0.2418; 0.9848 0.7344 0.7078; 0.2387 0.0242 0.2325; 0.2286 0.0023 0.7306; 0.2554 0.2379 0.9620; 0.2650 0.2343 0.4962; 0.2314 0.5044 0.7261; 0.2691 0.7457 0.9635; 0.2683 0.7420 0.4818; 0.5119 0.0165 0.9757; 0.5227 0.0071 0.4771; 0.4981 0.2426 0.2286; 0.4895 0.2324 0.7215; 0.5100 0.5193 0.9846; 0.5126 0.5158 0.4739; 0.4848 0.7493 0.2318; 0.4826 0.7490 0.7265; 0.7398 0.0193 0.2191; 0.7373 0.0158 0.7300; 0.7649 0.2494 0.9722; 0.7673 0.2491 0.4776; 0.7380 0.5164 0.2283; 0.7270 0.5070 0.7267; 0.7518 0.7426 0.9756; 0.7603 0.7324 0.4826", "O": "0.1397 0.1785 0.1122; 0.1307 0.1558 0.3575; 0.1212 0.1408 0.6034; 0.1241 0.1550 0.8430; 0.0327 0.4283 0.2533; 0.1905 0.4136 0.4888; 0.0518 0.4247 0.7121; 0.1839 0.4239 0.9464; 0.1101 0.6782 0.0917; 0.1257 0.6550 0.3610; 0.1286 0.6408 0.6006; 0.1191 0.6560 0.8465; 0.0659 0.9238 0.2571; 0.1980 0.9246 0.4918; 0.0594 0.9137 0.7149; 0.2171 0.9283 0.9506; 0.3782 0.1091 0.1027; 0.3746 0.1151 0.3507; 0.3810 0.0980 0.6010; 0.3789 0.1114 0.8500; 0.4281 0.3397 0.4340; 0.3115 0.3221 0.7120; 0.4173 0.3474 0.0312; 0.3875 0.6349 0.0958; 0.3909 0.6242 0.3588; 0.3746 0.5970 0.6033; 0.3727 0.5964 0.8518; 0.3175 0.8474 0.2383; 0.4461 0.8314 0.4954; 0.3045 0.8186 0.7253; 0.4505 0.8348 0.9495; 0.6240 0.1556 0.1022; 0.6285 0.1508 0.3523; 0.6262 0.1492 0.5986; 0.6187 0.1523 0.8532; 0.5567 0.4327 0.2276; 0.6858 0.4260 0.4862; 0.5533 0.4163 0.7258; 0.6843 0.4281 0.9707; 0.6259 0.6555 0.1018; 0.6312 0.6522 0.3509; 0.6236 0.6493 0.6053; 0.6213 0.6508 0.8517; 0.5655 0.9282 0.2328; 0.6964 0.9163 0.4779; 0.5640 0.9259 0.7179; 0.6932 0.9329 0.9762; 0.8624 0.1351 0.1082; 0.8770 0.0962 0.3521; 0.8753 0.0970 0.6007; 0.8589 0.1242 0.8451; 0.7993 0.3349 0.2548; 0.9454 0.3186 0.4785; 0.8036 0.3313 0.7082; 0.9323 0.3473 0.9651; 0.8717 0.6087 0.1013; 0.8709 0.6115 0.3540; 0.8688 0.5980 0.6030; 0.8751 0.6152 0.8533; 0.8327 0.8473 0.1721; 0.9383 0.8222 0.4921; 0.8219 0.8398 0.7702"}}, "run_times": ["tighter r²SCAN+rVV10 relaxations of the phases in our DFT code, 5 runs (94 atoms): 45 to 99 s each on 8 vCPUs (AMD EPYC 9755, Intel Xeon).", "one route's r²SCAN+rVV10 relaxations and elastic bands in our DFT code, with starts and steps from PET-MAD, 3 runs (94 atoms): 446 to 656 s each on 8 vCPUs (AMD EPYC 9755).", "a search for paths with PET-MAD, and its r²SCAN+rVV10 saddles in our DFT code, 2 runs (94 atoms): 599 to 852 s each on 16 vCPUs (AMD EPYC 9755, Intel Xeon 6975P-C).", "r²SCAN+rVV10 single points in our DFT code, with a search for lower electronic states and Bader charges (94 atoms): 1,215 s on 8 vCPUs (AMD EPYC 9755).", "the phases, bands and saddle relaxed again in r²SCAN, in our DFT code, with steps from PET-MAD (94 atoms): 883 s on 8 vCPUs (AMD EPYC 9755).", "tighter r²SCAN relaxations of the phases in our DFT code (94 atoms): 243 s on 8 vCPUs (AMD EPYC 9755).", "r²SCAN single points in our DFT code, with a search for lower electronic states (94 atoms): 480 s on 8 vCPUs (AMD EPYC 9755).", "the phases, bands and saddle relaxed again in PBEsol, in our DFT code, with steps from PET-MAD (94 atoms): 795 s on 8 vCPUs (AMD EPYC 9755).", "tighter PBEsol relaxations of the phases in our DFT code (94 atoms): 184 s on 8 vCPUs (AMD EPYC 9755).", "PBEsol single points in our DFT code, with a search for lower electronic states (94 atoms): 140 s on 8 vCPUs (AMD EPYC 9755).", "the phases, bands and saddle relaxed again in LDA, in our DFT code, with steps from PET-MAD (94 atoms): 653 s on 8 vCPUs (AMD EPYC 9755).", "tighter LDA relaxations of the phases in our DFT code (94 atoms): 131 s on 8 vCPUs (AMD EPYC 9755).", "LDA single points in our DFT code, with a search for lower electronic states (94 atoms): 105 s on 8 vCPUs (AMD EPYC 9755).", "HSE06 single points in our DFT code, with a search for lower electronic states (94 atoms): 41 s on one H100.", "r²SCAN+rVV10 single points in our DFT code, with a search for lower electronic states and Berry phases (94 atoms): 513 s on 8 vCPUs (AMD EPYC 9755).", "r²SCAN single points in our DFT code, with a search for lower electronic states and Berry phases (94 atoms): 504 s on 8 vCPUs (AMD EPYC 9755).", "PBEsol single points in our DFT code, with a search for lower electronic states and Berry phases (94 atoms): 131 s on 8 vCPUs (AMD EPYC 9755).", "LDA single points in our DFT code, with a search for lower electronic states and Berry phases (94 atoms): 110 s on 8 vCPUs (AMD EPYC 9755)."]}